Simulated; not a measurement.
{"formula": "NdTeCl", "space_group": "P4/nmm", "property": "Seebeck coefficient against doping and temperature", "of": {"carriers": "electrons"}, "method": {"name": "Boltzmann equation at a constant relaxation time, on r²SCAN's bands with spin–orbit coupling and without rVV10", "program": "VASP 6.6.1 and BoltzTraP2 26.3.1", "known_error": "In our tests on 18 doped crystals with gaps under 1 eV in r²SCAN, it missed 76 measured coefficients by 24 μV/K in the median, and nine in ten by under 100. Our checks add no k-points between the lines that a note describes, so a value can occasionally be off by several times what they show, above all where many bands cross near an edge, as in a supercell."}, "notes": ["The bands are VASP's, with its own PAW files, since our DFT code can't give spin–orbit coupling with the PAW files that we made to hold 4f in the core. So their gap without the coupling can differ from the ground state's.", "Each mass is that of one parabolic band with as many electrons and the same conductivity or Seebeck coefficient. Those are of the electrons alone, and count the undoped crystal's own among them.", "The values without an axis are for grains of all orientations side by side.", "While one sign of carrier conducts, the coefficient depends on how the relaxation time changes with energy, and not on its length. The second set of values has scattering in proportion to the density of states, which in doped crystals missed measurements by more, nearly always falling short, and sometimes had the wrong sign.", "The highest power factor is sought among the dopings of 10¹⁷ to 10²¹ per cm³ that give the coefficient the carriers' own sign, and leave the Fermi level within 0.5 eV of the gap.", "Doping only moves the Fermi level in the static crystal's bands, which is crude at 10²¹ per cm³. Phonon drag and polarons are left out, and whether the crystal can be so doped or so heated isn't calculated.", "The remaining notes are on the crystal's structure and ground state.", "Nd is calculated as trivalent, with its 4f electrons held in the core, so their moment and levels are left out. Its PAW file is pslibrary's, regenerated with an added f projector that was set by agreement with VASP.", "With spin–orbit coupling a gap in r²SCAN+rVV10 is usually too narrow, so it needn't be nearer the real one than the gap without.", "The ground state's values with spin–orbit coupling are our DFT code's without it, plus the changes that VASP finds in r²SCAN, since our DFT code can't add it with our PAW files that hold 4f electrons in the core."], "caution": "Some of these results are doubtful; see the notes after them.", "values": {"net_doping_per_cm3": [1e+18, 1e+19, 1e+20, 1e+21], "seebeck_coefficient_microvolt_per_K": {"300 K": [-382, -193, -58, null], "600 K": [-363, -275, -108, null], "900 K": [-100, -274, -146, null]}, "seebeck_coefficient_with_scattering_by_density_of_states_microvolt_per_K": {"300 K": [-338, -154, -36, null], "600 K": [-356, -230, -72, null], "900 K": [-192, -249, -104, null]}, "seebeck_coefficient_by_axis_microvolt_per_K": {"a": {"300 K": [-382, -193, -58, null], "600 K": [-353, -275, -109, null], "900 K": [-84, -272, -149, null]}, "c": {"300 K": [-382, -193, -56, null], "600 K": [-418, -273, -101, null], "900 K": [-212, -288, -133, null]}}, "conductivity_over_relaxation_time_1e18_per_ohm_m_s": {"300 K": [0.073, 0.73, 7.0, null], "600 K": [0.088, 0.72, 6.9, null], "900 K": [0.38, 0.79, 6.7, null]}, "conductivity_over_relaxation_time_by_axis_1e18_per_ohm_m_s": {"a": {"300 K": [0.093, 0.92, 8.9, null], "600 K": [0.11, 0.91, 8.8, null], "900 K": [0.5, 1.0, 8.6, null]}, "c": {"300 K": [0.034, 0.34, 3.3, null], "600 K": [0.039, 0.34, 3.2, null], "900 K": [0.14, 0.35, 3.0, null]}}, "undoped_seebeck_coefficient_microvolt_per_K": {"300 K": 45, "600 K": -18, "900 K": -43}, "undoped_seebeck_coefficient_with_scattering_by_density_of_states_microvolt_per_K": {"300 K": -62, "600 K": -136, "900 K": -158}, "undoped_seebeck_coefficient_by_axis_microvolt_per_K": {"a": {"300 K": 100, "600 K": 12, "900 K": -26}, "c": {"300 K": -443, "600 K": -258, "900 K": -170}}, "undoped_conductivity_over_relaxation_time_1e18_per_ohm_m_s": {"300 K": 0.00027, "600 K": 0.049, "900 K": 0.36}, "undoped_conductivity_over_relaxation_time_by_axis_1e18_per_ohm_m_s": {"a": {"300 K": 0.00036, "600 K": 0.066, "900 K": 0.48}, "c": {"300 K": 8.2e-05, "600 K": 0.016, "900 K": 0.13}}, "undoped_carriers_of_each_sign_per_cm3": {"300 K": 1800000000000000.0, "600 K": 3.7e+17, "900 K": 3e+18}, "fermi_level_above_the_conduction_band_bottom_eV": {"300 K": [-0.05, 0.02, 0.18, null], "600 K": [-0.15, -0.03, 0.17, null], "900 K": [-0.18, -0.09, 0.15, null]}, "conductivity_mass_in_electron_masses": {"300 K": [0.38, 0.39, 0.4, null], "600 K": [0.39, 0.39, 0.41, null], "900 K": [0.4, 0.4, 0.42, null]}, "seebeck_mass_in_electron_masses": {"300 K": [0.42, 0.42, 0.42, null], "600 K": [0.42, 0.42, 0.42, null], "900 K": [0.42, 0.42, 0.42, null]}, "highest_power_factor_over_relaxation_time_1e10_W_per_m_K2_s": {"300 K": 3.0, "600 K": 8.2, "900 K": 14}, "doping_at_that_power_factor_per_cm3": {"300 K": 2e+19, "600 K": 7e+19, "900 K": 1e+20}, "seebeck_coefficient_at_that_power_factor_microvolt_per_K": {"300 K": -133, "600 K": -134, "900 K": -139}, "gap_of_these_bands_eV": 0.43}, "structure": {"origin_choice": 2, "cell": {"a": 4.453, "c": 8.188}, "sites": [["Nd", "2c", 0.25, 0.25, 0.2393], ["Te", "2c", 0.25, 0.25, 0.6357], ["Cl", "2a", 0.75, 0.25, 0]], "relaxed_in": "r²SCAN+rVV10", "starting_structure": "a calculated one from the Materials Project"}, "ground_state": {"method": "r²SCAN+rVV10", "program": "our DFT code", "energy_above_hull_meV_per_atom": 0, "magnetic_order_without_4f_moments": "none"}, "notes_on_the_results": {"notes": ["The undoped crystal's own electrons and holes change the coefficient by 10 μV/K or more up to 10¹⁸ per cm³ at 600 K and up to 10¹⁹ at 900 K, and the second set's often at heavier doping and lower temperature too. Those values hang on the gap, and on giving electrons and holes the same relaxation time. r²SCAN usually makes a gap too narrow. In our DFT code and without spin–orbit coupling, HSE06 gives these bands a gap of 1.00 eV.", "The bands have a gap of 0.43 eV, against a gap of 0.74 eV without spin–orbit coupling. The 4f electrons of Nd are held in the core. That leaves out their moments, which would scatter the carriers, and their levels, which may lie in the gap and trap them.", "Within 0.3 eV of their bottom, the conduction bands have minima at Γ (one valley).", "The sums count the calculated bands' states within 1.2 eV of the band edges, with BoltzTraP2's limit on the Fermi function's argument (fd._FD_XMAX) set to 60. For the second set, our script finds the mean squared velocity at each energy in bins of 0.005 meV, on up to eight randomly shifted k-meshes.", "BoltzTraP2 interpolated the bands from 161 k-points that symmetry leaves distinct, and misses further points near the edges by about 1 meV. The crystal's lattice planes lie up to 8.2 Å apart, so each k-point near a band edge was put on a line of 12 across the zone, at right angles to those planes. As a check, the sums were repeated with lines of half as many, and with a Fourier series that is smoother from one line to the next, each time with other random shifts. That changes the given tables of Seebeck coefficients and conductivities by 2% or less, with a coefficient's size taken as at least 86 μV/K and at most 500.", "The undoped values hang on the gap, and the coefficient above all on the assumption that electrons and holes have the same relaxation time. At 300 K the two sets disagree even in its sign, so the bands alone don't settle it. At 300 K they hold only for a perfect crystal, since a real one's defects can outnumber so few carriers.", "A null Seebeck coefficient at one doping is where the Fermi level would lie over 0.5 eV beyond the gap, which wasn't calculated.", "The remaining notes are on the crystal's structure and ground state.", "The ground state's band edges weren't searched for again with spin–orbit coupling, so its gap with that may be too wide.", "At its size, the gap in r²SCAN+rVV10 is typically 20 to 40% too narrow, by our tests, and can be under half the real one."]}, "run_times": {"this_property": ["VASP, r²SCAN single point, 2 runs (6 atoms): 22 s (36 k-points, light settings) and 59 s (128 k-points) on 4 vCPUs (AMD EPYC).", "VASP, r²SCAN single point with band energies (6 atoms, 128 k-points, bands at 100 k-points): 3.6 min on 4 vCPUs (AMD EPYC).", "VASP, r²SCAN+SOC single point with band energies, 4 runs (6 atoms, 128 k-points): from 4.2 min (bands at 29 k-points) to 9.0 min (bands at 91 k-points) on 16 vCPUs, summing to 22 min.", "BoltzTraP2, band interpolation and Boltzmann transport, 3 runs (6 atoms, 4 bands): from 5 s (161 irreducible k-points) to 6 s (132 irreducible k-points) on 4 vCPUs (AMD EPYC), summing to 17 s.", "BoltzTraP2, band interpolation and search for valleys (6 atoms, 4 bands, 76 irreducible k-points): 2 s on 4 vCPUs (AMD EPYC).", "Together these used 6.2 vCPU-hours."]}}